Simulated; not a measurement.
{"fragment": "O", "formula": "O", "face": "Cu(111)", "about": "Part of a network of reactions for the thermal atomic layer deposition of Cu on itself. The slab was cut from the crystal at rev-vdW-DF2's lattice (a = 3.608 Å), and is 6.2 Å thick, with its lowest 50% of atoms held. In rev-vdW-DF2's tests of this slab with Cl, CO and an adatom, a finer k-mesh than the energies' moved an energy of adsorption by up to 0.02 eV (1.4%), a wider cell (where the site was the same) by 0.03 eV (2.2%), and more held layers by 0.04 eV (3.0%), where the percentages are of those energies' mean size.", "method": "Plane-wave PAW DFT. rev-vdW-DF2 made the structures and vibrations, from starts that learned potentials proposed, and r²SCAN+rVV10, optB88-vdW and RPBE are single points on those structures. optB88-vdW is close kin to rev-vdW-DF2, so their agreement shows little, and RPBE has no dispersion, so it binds large fragments too weakly. A star marks what is adsorbed. Each fragment is alone in its cell on a clean face, where a film that grows is crowded and rough. Energies are electronic, with no zero-point energy unless they say so. The slab is Cu64, with its lowest 32 atoms held, in a cell of 0.90 nm² by 20 Å, with a dipole correction. Its k-mesh is 2×2 shifted for structures and 4×4 shifted for energies, which are extrapolated from a Gaussian smearing of 0.2 eV. Each energy had a search for lower electronic states. rev-vdW-DF2's also tested for a magnet, and the other methods have spin only where it found one. Free molecules and solids were relaxed in rev-vdW-DF2 too, in cells and meshes of their own, and each method has one cutoff for them and the slab. Atoms count as bonded within 1.22 times the sum of their covalent radii plus 0.1 Å, and hollows of different stacking aren't told apart. Wavenumbers are with the slab held still, so by the reduced mass the stretch of a bond to one of its atoms is too low, by up to about half where that atom is much the lighter.", "search": "The learned potential PET-MAD relaxed 32 starts, which were made by docking it at random sites. Another learned potential relaxed 48 more starts. DFT relaxed 2 of the proposed structures.", "known_errors": ["Against 9 binding energies of H, O and small molecules on Ru, Rh and Ir, derived from measurements, the mean absolute error was 0.33 eV (29% of the mean size) in rev-vdW-DF2, 0.49 (43%) in r²SCAN+rVV10, 0.33 (29%) in optB88-vdW and 0.29 (25%) in RPBE. In rev-vdW-DF2, all of them were too strong. RPBE's error is mostly that of NH₃ and two alkanes, which it binds too weakly or not at all. In rev-vdW-DF2, 7 differences between them of over 0.2 eV (0.61 on average) were 25% off, and 100% had the right sign. So rev-vdW-DF2 missed our pass mark (0.2 eV and 25%, with differences under 50% off and 85% right in sign). Trends between faces are barely tested. No measured case had a halogen, a precursor or a large ligand, or was on Mo or a compound.", "A random 75 early fragments were searched again, about three times as hard and from another seed. In rev-vdW-DF2 that found a state over 0.1 eV lower (3% of a mean formation energy) in 6 of them, by at most 0.8 eV. The larger ones among them had had about 50 to 65 starts on PET-MAD, where later ones have 112."], "formation_energy_eV": {"reaction": "H2O(g) → O* + H2(g)", "rev-vdW-DF2": 0.68, "r²SCAN+rVV10": 0.5, "optB88-vdW": 0.6, "RPBE": 1.1, "range": "0.60 eV, 83% of their mean size (0.18 eV without RPBE)", "signs": "agree"}, "in_rev-vdW-DF2": {"bonded": "O to 3 Cu", "bonds_to_the_slab_Å": {"O1–Cu(s)": [1.89, 1.89, 1.89]}, "bader_charge_e": -0.94, "work_function_eV": {"clean": 5.02, "with_it": 5.24}, "d_band_centre_of_the_bonded_atoms_when_clean_eV": -2.44, "largest_move_of_a_slab_atom_Å": 0.13, "wavenumbers_cm-1": "371 378 438", "poses_and_their_eV_above_it_on_the_structures_mesh": [["O to 3 Cu", 0.0], ["O to 3 Cu", 0.11]], "structure_Å": "O1 0.00 0.00 1.15; Cu(s) -0.02 -1.55 0.08; Cu(s) -1.36 0.78 0.09; Cu(s) 1.34 0.79 0.08"}, "run_times": ["a search for a fragment's poses with the learned potential PET-MAD (65 atoms): 45 s on 16 vCPUs (AMD EPYC).", "relaxations with a learned potential, and not DFT (65 atoms): 4 s on one shared H100.", "rev-vdW-DF2 relaxation of a slab, 3 runs (64 to 65 atoms): 27 to 123 s each on 16 vCPUs (AMD EPYC, Intel Xeon).", "rev-vdW-DF2 single point on a slab, with a search for lower electronic states, 3 runs (64 to 65 atoms): 17 to 555 s each on 16 vCPUs (AMD EPYC, Intel Xeon).", "r²SCAN+rVV10 single point on a slab, with a search for lower electronic states, 2 runs (64 to 65 atoms): 126 to 232 s each on 16 vCPUs (AMD EPYC, Intel Xeon).", "optB88-vdW single point on a slab, with a search for lower electronic states, 2 runs (64 to 65 atoms): 35 to 44 s each on 16 vCPUs (AMD EPYC).", "RPBE single point on a slab, with a search for lower electronic states, 2 runs (64 to 65 atoms): 31 to 50 s each on 16 vCPUs (AMD EPYC, Intel Xeon).", "rev-vdW-DF2 force constants of an adsorbate by finite differences in the DFT code (65 atoms): 68 s on 16 vCPUs (AMD EPYC)."]}